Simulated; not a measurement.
{"material": "amorphous Si₆₅Al₁₈B₁₇ oxynitride with 64% N", "family": "silicate glasses and oxynitrides", "design": {"base": "Si", "second": "B", "second_percent": 17, "third": "Al", "third_percent": 18, "fourth": null, "fourth_percent": 0, "nitrogen": 64}, "nominal_atomic_percent": {"Al": 7.55, "B": 7.14, "N": 37.14, "O": 20.89, "Si": 27.28}, "method": "The learned potential PET-MAD-S 1.6 cooled 6 melts of about 100 atoms (starting temperature 4100 to 4300 K) at 110 to 120 K/ps, with its pressure corrected to DFT's, to 45% of their starting temperature, and then to 300 K in a few ps. r²SCAN+rVV10 then relaxed each glass's atoms and volume at 0 K. Springs kept the hot anions from pairing. So fast a quench leaves more disorder than a real glass has, and the composition may really crystallise or unmix. VASP then calculated the cells in r²SCAN+rVV10 at one k-point, without spin. A cell counts as relaxed if no force is over 0.15 eV/Å. A learned potential proposes how the ions follow a strain or a field, and directions in which it slides are pinned. That can leave one cell's modulus a fifth too high. The moduli are Voigt's averages, an upper bound. Neighbours are counted within 1.32 times the cation's usual distance to its three nearest anions, and their means are over the cations. The mean bond length averages each kind of bond's median. The formation energy is from the elements' crystals and molecules, whose runs had their own cutoff and k-meshes, with no correction. The electrons' responses are plain r²SCAN's. The spectrum is of independent electrons on a finer mesh, with the empty bands raised by HSE06's shift. Tauc's line is fitted where α is 30,000 to 200,000 per cm, and no gap is given where it ends well below the cells' lowest transitions. The index is at 633 nm, from ε∞ in a finite field, with that spectrum's dispersion.", "check_against_measurements": {"summary": "Against measurements on dense films and bulk glasses of oxides and oxynitrides, this method's mean error, and its root-mean-square error in a change, were: density 1% low and 5% (45 cases); Young's modulus 18% low and 21% (29 cases); index 1% high and 3% (34 cases); dielectric constant κ 3% low and 37% (76 cases); Tauc gap 13% low and 23% (31 cases, and 1 with no value). Over amorphous materials of all sorts, they were 1% high and 2% for 50 bond lengths, and 1% high and 13% for 53 coordination numbers. No formation energy or thermal conductivity was compared.", "properties": {"density": {"bar": "met", "least_change_taken_as_resolved": "12%"}, "Young's modulus": {"bar": "missed, with an error in a change of 21% (23% among films), against a bar of 11% and 64% for predicting no change", "least_change_taken_as_resolved": "26%"}, "refractive index": {"bar": "missed, with an error in a change of 4.1% among films, against a bar of 3.5% and 19% for predicting no change", "least_change_taken_as_resolved": "7%"}, "dielectric constant κ": {"bar": "missed, with an error in a change of 37% (45% among films), against a bar of 15% and 90% for predicting no change", "least_change_taken_as_resolved": "57%"}, "Tauc gap": {"bar": "missed, with an error in a change of 23%, against a bar of 9% and 39% for predicting no change", "least_change_taken_as_resolved": "26%"}, "mean bond length": {"bar": "missed, with an error in a change of 2.7% among films, against a bar of 2% and 22% for predicting no change", "least_change_taken_as_resolved": "4%"}, "mean coordination number": {"bar": "missed, with an error in a change of 13% (15% among films), against a bar of 10% and 69% for predicting no change", "least_change_taken_as_resolved": "17%"}}}, "caution": "Some of these results are doubtful; see the notes after them.", "density_g_per_cm3": {"mean": 2.865, "standard_error": 0.025, "cells": 6}, "youngs_modulus_gpa": {"mean": 193.471, "standard_error": 5.739, "cells": 6}, "refractive_index": {"mean": 1.867, "standard_error": 0.01, "cells": 4}, "static_dielectric_constant": {"mean": 7.366, "standard_error": 0.046, "cells": 4}, "tauc_gap_ev": {"mean": 4.89, "standard_error": 0.073, "cells": 4}, "mean_coordination": {"mean": 3.892, "standard_error": 0.005, "cells": 6}, "mean_bond_length_angstrom": {"mean": 1.704, "standard_error": 0.004, "cells": 6}, "formation_energy_ev_per_atom": {"mean": -1.682, "standard_error": 0.008, "cells": 6}, "reuss_lower_bound_on_youngs_modulus_gpa": 187.744, "neighbours": {"Al": {"N": {"number": 2.733, "median_distance_angstrom": 1.889}, "O": {"number": 1.578, "median_distance_angstrom": 1.821}}, "B": {"N": {"number": 2.209, "median_distance_angstrom": 1.451}, "O": {"number": 0.767, "median_distance_angstrom": 1.383}}, "N": {"Al": {"number": 0.554, "median_distance_angstrom": 1.889}, "B": {"number": 0.428, "median_distance_angstrom": 1.451}, "Si": {"number": 2.135, "median_distance_angstrom": 1.736}}, "O": {"Al": {"number": 0.568, "median_distance_angstrom": 1.821}, "B": {"number": 0.264, "median_distance_angstrom": 1.383}, "Si": {"number": 1.448, "median_distance_angstrom": 1.639}}, "Si": {"N": {"number": 2.908, "median_distance_angstrom": 1.736}, "O": {"number": 1.11, "median_distance_angstrom": 1.639}}}, "spectrum": {"note": "Near and below the gap it includes the defect states that so fast a quench leaves.", "photon_energy_ev": [3.9, 4.4, 4.9, 5.4, 5.9, 6.4, 6.9, 7.4, 7.9], "epsilon_2": [0.0, 0.001, 0.046, 0.117, 0.352, 0.691, 1.116, 1.624, 2.139]}, "notes_on_the_results": {"known_limit": "Over the 6 cells of amorphous Si₆₅Al₁₈B₁₇ oxynitride with 64% N, 3 of the 43 B atoms have only two neighbours. The learned potential's fast quench often leaves such atoms, so boron's coordination here, and the properties that depend on it, needn't be a real glass's.", "remarks": ["HSE06's highest filled and lowest empty levels at Γ, which may be a defect's, lie 4.67, 4.85, 3.98, 4.64 eV apart in the cells. It puts the six levels on each side of the gap 0.94 eV further apart, on average, than r²SCAN does.", "Tauc's line is fitted to the cells' mean r²SCAN spectrum of independent electrons, raised by that much, where α is 30,000 to 200,000 cm⁻¹. α first reaches 10,000 cm⁻¹ at 5.15 eV and 100,000 cm⁻¹ at 6.40 eV.", "The cells' own indices are 1.839, 1.876, 1.887, 1.868, and those cells' mean density is 2.850 g/cm³."]}, "run_times": ["melt and quench on the learned potential PET-MAD-S 1.6 (with VASP's single points, to correct its pressure), 6 runs (98 to 100 atoms): 3,863 to 6,950 s each on 4 vCPUs (AMD EPYC, Intel Xeon).", "r²SCAN+rVV10 relaxation in VASP, 6 runs (98 to 100 atoms): 187 to 362 s each on 16 vCPUs (AMD EPYC).", "r²SCAN response to a field in VASP, 4 runs (98 to 100 atoms): 399 to 912 s each on 16 vCPUs (AMD EPYC, Intel Xeon).", "r²SCAN+rVV10 force constants in VASP, 4 runs (98 to 100 atoms): 431 to 586 s each on 16 vCPUs (AMD EPYC, Intel Xeon).", "r²SCAN+rVV10 elastic constants in VASP, 6 runs (98 to 100 atoms): 522 to 1,029 s each on 16 vCPUs (AMD EPYC, Intel Xeon).", "HSE06 levels in VASP, 4 runs (98 to 100 atoms): 72 to 126 s each on 16 vCPUs (AMD EPYC, Intel Xeon).", "r²SCAN optical spectrum in VASP, 4 runs (98 to 100 atoms): 351 to 690 s each on 16 vCPUs (AMD EPYC)."]}